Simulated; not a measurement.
{"formula": "C6H4Ag2AsNO6", "space_group": "P2_1", "property": "orbital make-up of the electronic states", "method": {"name": "r²SCAN+rVV10, with Löwdin's projections of the states", "program": "our DFT code", "known_error": "In our tests on 61 crystals, our DFT code and VASP agreed within 0.05 eV on a centre and 1 point on a share nine times in ten, but another choice of orbitals often changes a share by 10 to 60% of itself, and typically moves a centre by 0.1 eV, or by 0.3 for an early metal's d and 0.7 for a metal's p."}, "notes": ["Our DFT code projects the states on free atoms' orbitals, made orthogonal by Löwdin's method, and our own script averages over energy, so counts and shares are approximate.", "A shell's centre is the mean energy of the middle 80% of its filled states, over all its element's atoms, and its marks are the means around their 10% and 90% points. Its count includes its share of the bonds, so a formally empty shell has one too.", "Energies are from the valence-band top, and states are counted down to −12 eV, or −17 for As 4s. A shell may have gaps between its marks, so its centre is a mean and needn't be a level. Weight in a distant band can pull a mark far out, and the centre too.", "The shares of the highest filled and the lowest empty state are means over any states that are degenerate with them. Those within 0.3 eV can differ, since a flatter band nearby can outweigh that state.", "The rest of the states lies in shells that aren't named, such as most elements' outer s, or in no orbital, as between the atoms. Most metals' empty p shells aren't projected on, so their neighbours' counts and shares take in part of that weight.", "The remaining notes are on the crystal's structure and ground state.", "r²SCAN+rVV10 puts Cu's and Ag's filled d levels too high, so such a compound's gap is typically 0.6 to 1.1 eV too narrow, and can close."], "caution": "Some of these results are doubtful; see the notes after them.", "values": {"filled_shells": {"Ag 4d": {"electrons_per_atom": 9.8, "centre_eV": -2.31, "lower_mark_eV": -4.1, "upper_mark_eV": -1.0}, "C 2p": {"electrons_per_atom": 2.7, "centre_eV": -5.97, "lower_mark_eV": -10.5, "upper_mark_eV": -2.2}, "As 4s": {"electrons_per_atom": 0.6, "centre_eV": -10.15, "lower_mark_eV": -12.0, "upper_mark_eV": -6.9}, "As 4p": {"electrons_per_atom": 1.4, "centre_eV": -5.98, "lower_mark_eV": -8.3, "upper_mark_eV": -3.0}, "O 2p": {"electrons_per_atom": 4.7, "centre_eV": -4.49, "lower_mark_eV": -9.0, "upper_mark_eV": -1.7}, "N 2p": {"electrons_per_atom": 1.8, "centre_eV": -9.24, "lower_mark_eV": -9.8, "upper_mark_eV": -7.8}, "H 1s": {"electrons_per_atom": 0.6, "centre_eV": -7.21, "lower_mark_eV": -11.0, "upper_mark_eV": -4.5}}, "shares_within_0.3_eV_of_the_valence_band_top_percent": {"Ag 4d": 55, "O 2p": 40, "As 4p": 1, "C 2p": 1, "the rest": 4}, "shares_within_0.3_eV_of_the_conduction_band_bottom_percent": {"O 2p": 43, "C 2p": 28, "N 2p": 26, "the rest": 3}, "shares_of_the_highest_filled_state_percent": {"Ag 4d": 53, "O 2p": 43, "the rest": 3}, "shares_of_the_lowest_empty_state_percent": {"O 2p": 42, "C 2p": 29, "N 2p": 25, "the rest": 3}}, "structure": {"cell": {"a": 10.426, "b": 5.538, "c": 16.339, "beta": 92.66}, "sites": [["Ag", "2a", 0.1918, 0, 0.4064], ["Ag", "2a", 0.1476, 0.512, 0.5561], ["Ag", "2a", 0.345, 0.5803, 0.4386], ["Ag", "2a", 0.3061, 0.0969, 0.5772], ["C", "2a", 0.0279, 0.8893, 0.7307], ["C", "2a", 0.033, 0.6109, 0.8745], ["C", "2a", 0.0567, 0.2978, 0.1375], ["C", "2a", 0.0607, 0.4313, 0.2086], ["C", "2a", 0.1225, 0.5734, 0.813], ["C", "2a", 0.1209, 0.7146, 0.7422], ["C", "2a", 0.3802, 0.0403, 0.1275], ["C", "2a", 0.4011, 0.9844, 0.2104], ["C", "2a", 0.4345, 0.2495, 0.0932], ["C", "2a", 0.4704, 0.8444, 0.7729], ["C", "2a", 0.475, 0.1365, 0.26], ["C", "2a", 0.4898, 0.8984, 0.8548], ["As", "2a", -0.0015, 0.0363, 0.6257], ["As", "2a", 0.5066, 0.0511, 0.3727], ["O", "2a", -0.0079, 0.3406, 0.6347], ["O", "2a", 0.0273, 0.4779, 0.9416], ["O", "2a", 0.1441, 0.4272, 0.411], ["O", "2a", 0.1128, 0.9463, 0.5622], ["O", "2a", 0.2137, 0.2493, 0.8822], ["O", "2a", 0.2578, 0.6981, 0.1089], ["O", "2a", 0.2844, 0.3409, 0.7637], ["O", "2a", 0.2809, 0.9297, 0.0041], ["O", "2a", 0.3844, 0.1527, 0.4286], ["O", "2a", 0.3539, 0.6724, 0.592], ["O", "2a", 0.4168, 0.313, 0.0151], ["O", "2a", 0.5106, 0.7453, 0.3763], ["N", "2a", 0.2125, 0.3793, 0.8194], ["N", "2a", 0.3019, 0.879, 0.0778], ["H", "2a", 0.0948, 0.3535, 0.9381], ["H", "2a", 0.1338, 0.5693, 0.2175], ["H", "2a", 0.1235, 0.3332, 0.0902], ["H", "2a", 0.1916, 0.6789, 0.697], ["H", "2a", 0.3606, 0.8195, 0.2338], ["H", "2a", 0.3587, 0.1909, 0.9893], ["H", "2a", 0.4127, 0.9655, 0.7342], ["H", "2a", 0.4474, 0.0586, 0.88]], "relaxed_in": "r²SCAN+rVV10", "starting_structure": "a measured one from the Crystallography Open Database"}, "ground_state": {"method": "r²SCAN+rVV10", "program": "our DFT code", "energy_above_hull_meV_per_atom": 433, "magnetic_order": "none"}, "notes_on_the_results": {"notes": ["What a shell has below the lowest energy that is counted, as in the 2s bands of N, O and F, is left out, so its count can be short. That limit may run through a band here, so the marks and centres of C 2p and H 1s may depend on it."]}, "run_times": {"this_property": ["Our DFT code, r²SCAN+rVV10 single point with density of states (80 atoms, 54 k-points, 240-point k-mesh for the density of states): 8.5 min on 16 vCPUs (AMD EPYC)."]}}